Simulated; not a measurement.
{"material": "amorphous SiO₂/largely crystalline HfO₂ with an oxide layer of 75% Sn and 25% Nb", "family": "dipole layers between amorphous silica and largely crystalline hafnia", "design": {"dopant": "Sn", "codopant": "Nb", "share": 25}, "added_cations_1e14_per_cm2": {"Nb": 1.81, "Sn": 5.44}, "method": "Learned potentials made this structure. NEP89 quenched the two films, and PET-MAD relaxed them, and then, with every mass set to 25 u, melted the middle of the stack at 5000 K, held it at 3200 K for 4.5 ps, cooled it to 1400 K in 9 ps and then to 100 K, and relaxed it. r²SCAN at 500 eV (PAW, Γ point, dipole correction) then relaxed it for up to 12 steps, towards 0.12 eV/Å. Atoms tagged 0 stayed where the potentials put them, and those tagged 2 moved as one body. The undoped stacks' and crystalline oxides' values were calculated beforehand in the DFT code, with the same PAW files. A threshold shift is the vacuum step of a blank, which is the same stack with a layer of HfO₂, less this stack's.", "check_against_measurements": "This method missed its check: for six elements, differences between mean shifts were 0.32 V off, where 0.25 was allowed and predicting no change gives 0.44. That supports a large change's direction, and not its size. The other quantities are unchecked. No measured shift was compared for Nb. No measured shift was compared for Sn.", "limits": "There is no silicon channel, gate metal or fixed charge, and the layer was put at the interface by hand. The potentials have no explicit long-range electrostatics. PET-MAD's energies favour large dipoles more than r²SCAN's do, so it probably exaggerates differences between layers. The slab's free faces can set its gap. The melt's height is fixed by an assumed volume for each oxide, which the added thickness mostly repeats.", "note": "This is one small glass. Its step scatters from glass to glass by 0.6 to 1.2 V, depending on the layer, so only the mean of many is a prediction. A state's shares are as the DFT code divides it among the atoms, and another division would give other shares.", "zero_of_the_shifts": "The blank only adds HfO₂ to HfO₂, which should shift nothing, yet its vacuum step lies 0.26 ± 0.05 V from that of the stack with no layer, for an unknown cause. So the zero of these shifts is unsure by about that much, and those from the blank were mostly more negative than the measured ones. This layer's mean shift is negative from the blank and positive from the stack with no layer, so the calculation doesn't show which way it moves a threshold.", "threshold_shift_of_all_cells_V": {"mean": -0.129, "standard_error": 0.076, "cells": 112, "mean_from_the_stack_with_no_layer": 0.129}, "r2SCAN": {"vacuum_step_hafnia_less_silica_eV": -1.786, "slab_gap_eV": 2.87, "highest_filled_state_shares": {"Si": 0.0, "O": 0.95, "Hf": 0.05, "Sn": 0.0, "Nb": 0.0}, "lowest_empty_state_shares": {"Si": 0.02, "O": 0.57, "Hf": 0.03, "Sn": 0.32, "Nb": 0.06}, "threshold_shift_V": -0.616, "largest_force_left_eV_per_angstrom": 1.073, "dopants": {"Nb": {"effective_coordination_number": 4.83, "oxygen_bond_angstrom": 1.931, "share_of_its_oxygens_on_Si": 0.3, "share_of_its_oxygens_on_Hf": 0.5}, "Sn": {"effective_coordination_number": 4.77, "oxygen_bond_angstrom": 2.016, "share_of_its_oxygens_on_Si": 0.43, "share_of_its_oxygens_on_Hf": 0.33}}, "Si_O_Si_bridges": 41, "oxygens_on_one_Si": 14, "O_O_bonds": 0}, "structure_from_the_learned_potentials": {"cell_angstrom": [10.5, 10.5, 29.0], "elements": "Si O O O O O Si Si Si O O Si O O O O Si O Si O O Si Si O O O Si O O Si O O Si Si O Si O Si O O Si Si Si O O O O O Si O O O O O O O O O Si O O O Si O Si O Si O O O Si O Hf Hf Hf O O O O O O O O O O O O Hf Hf Hf O O Hf Hf Hf O Hf Hf O Hf Hf O O O O O Hf O O O Hf Hf O Hf O O O Hf O Hf O O O O O O O O Hf O O O O O O Hf Hf Hf O Hf O O O O O O O O O O O Sn O Nb O O O O O Nb Sn Sn Sn Sn O O Sn O O", "tags": "1110001011101001010110000001010001111000110010010101001010110110100101012222112221122111111211222121212111221111211122122111122222122121222111221111111111111111111111111", "positions_angstrom": [[7.865, 4.784, 10.974], [8.94, 5.065, 9.778], [5.552, 9.674, 10.211], [1.648, 9.165, 5.565], [3.771, 7.743, 5.187], [7.476, 1.032, 5.828], [3.484, 1.38, 11.693], [8.667, 5.42, 8.241], [8.27, 6.185, 15.203], [6.694, 2.176, 16.473], [6.477, 4.097, 10.459], [5.131, 8.196, 5.974], [8.287, 0.521, 11.833], [7.151, 5.95, 8.121], [3.136, 3.356, 7.13], [5.426, 8.48, 14.658], [9.757, 3.975, 6.219], [4.887, 2.093, 11.268], [4.71, 3.02, 7.102], [3.363, 10.297, 11.368], [1.81, 4.215, 9.427], [0.182, 9.459, 6.181], [2.316, 7.725, 5.883], [6.136, 0.165, 7.85], [9.752, 8.157, 5.844], [8.655, 4.036, 7.407], [6.038, 0.501, 6.29], [8.218, 7.218, 13.954], [9.465, 2.635, 5.413], [2.044, 3.702, 10.976], [4.958, 1.707, 6.164], [1.26, 6.576, 5.464], [10.224, 6.617, 6.028], [4.25, 9.004, 10.872], [3.322, 4.528, 11.601], [5.844, 2.651, 10.075], [1.183, 4.823, 17.77], [5.891, 5.716, 7.132], [1.317, 1.88, 8.432], [0.708, 3.971, 6.936], [6.654, 10.478, 9.35], [4.265, 7.826, 13.754], [0.189, 0.71, 8.59], [9.818, 6.382, 7.6], [10.309, 0.212, 10.122], [0.458, 9.828, 7.757], [9.933, 0.17, 5.465], [6.932, 1.49, 9.867], [9.016, 1.282, 6.181], [2.372, 2.119, 10.807], [6.062, 6.858, 5.958], [0.664, 0.545, 14.533], [9.345, 1.273, 7.802], [4.539, 5.926, 8.024], [3.615, 7.916, 9.813], [2.402, 7.455, 7.493], [7.669, 6.277, 11.619], [9.585, 5.311, 5.29], [7.67, 0.638, 13.326], [0.936, 3.687, 12.151], [4.741, 8.423, 7.545], [8.024, 9.648, 9.57], [8.828, 7.131, 12.427], [5.104, 2.772, 8.646], [9.017, 9.951, 10.827], [5.697, 9.625, 5.468], [1.774, 3.389, 8.001], [8.486, 3.716, 12.003], [5.662, 4.224, 6.532], [4.552, 8.163, 12.203], [3.788, 7.325, 8.3], [9.224, 8.527, 11.646], [4.613, 4.576, 23.373], [8.113, 9.828, 23.391], [6.362, 1.912, 22.276], [8.113, 0.796, 21.999], [2.892, 7.791, 20.018], [9.643, 1.294, 16.604], [6.364, 8.534, 23.761], [4.614, 3.323, 21.788], [8.116, 8.578, 21.806], [1.417, 10.437, 19.091], [9.584, 9.722, 19.392], [6.36, 5.723, 23.806], [6.359, 0.477, 23.812], [2.83, 8.479, 14.257], [6.251, 2.122, 20.148], [9.999, 6.068, 18.044], [4.725, 8.551, 19.62], [6.383, 5.896, 17.963], [9.606, 6.243, 16.097], [4.613, 0.796, 21.991], [1.26, 3.616, 19.641], [8.166, 3.441, 19.618], [4.612, 9.83, 23.388], [1.112, 0.797, 21.992], [1.112, 4.577, 23.379], [6.221, 1.031, 18.332], [4.615, 8.576, 21.805], [6.324, 8.74, 16.338], [8.111, 4.576, 23.377], [9.881, 4.628, 19.586], [2.862, 0.48, 23.809], [5.413, 0.031, 16.563], [6.73, 9.657, 18.982], [8.17, 9.499, 16.522], [2.864, 7.166, 22.286], [9.859, 3.284, 23.752], [10.003, 2.182, 20.178], [6.44, 4.609, 19.546], [4.545, 3.574, 19.676], [1.018, 8.574, 19.637], [9.866, 8.536, 23.762], [8.114, 8.405, 19.719], [6.914, 6.509, 16.059], [2.914, 4.7, 19.782], [8.113, 6.051, 21.993], [9.862, 1.914, 22.28], [4.33, 10.397, 19.113], [9.864, 7.167, 22.287], [2.864, 5.725, 23.806], [4.559, 2.272, 18.133], [1.243, 2.242, 18.08], [9.943, 7.297, 20.155], [2.876, 2.155, 20.109], [2.864, 3.284, 23.744], [1.108, 3.324, 21.795], [9.864, 0.479, 23.813], [2.863, 1.913, 22.275], [8.112, 3.324, 21.791], [5.31, 7.667, 17.804], [9.862, 5.724, 23.807], [1.114, 6.049, 21.992], [8.314, 9.756, 13.947], [1.113, 8.575, 21.805], [10.123, 0.97, 18.592], [1.113, 9.831, 23.387], [6.363, 7.167, 22.285], [6.361, 3.282, 23.746], [2.926, 0.991, 18.114], [6.309, 7.35, 20.206], [8.26, 4.614, 14.64], [4.614, 6.049, 21.988], [2.863, 8.537, 23.759], [10.143, 6.193, 12.646], [8.127, 6.946, 18.348], [6.088, 0.749, 13.599], [8.152, 1.71, 18.586], [4.614, 4.852, 17.666], [2.572, 9.758, 16.903], [8.252, 4.281, 17.561], [1.726, 2.171, 14.698], [0.09, 8.722, 15.465], [1.903, 8.405, 15.936], [2.582, 4.119, 14.956], [3.228, 1.865, 13.271], [2.85, 6.875, 16.365], [5.358, 3.449, 14.4], [0.008, 3.34, 14.881], [9.503, 10.267, 15.296], [2.866, 4.996, 16.779], [8.492, 2.966, 15.942], [9.896, 4.303, 13.215], [5.183, 1.623, 15.197], [8.493, 1.653, 14.319], [0.77, 7.668, 17.872], [3.974, 4.385, 13.441], [3.223, 1.679, 15.991], [4.279, 6.228, 13.956]]}, "structure_after_r2SCAN": {"cell_angstrom": [10.5, 10.5, 29.0], "elements": "Si O O O O O Si Si Si O O Si O O O O Si O Si O O Si Si O O O Si O O Si O O Si Si O Si O Si O O Si Si Si O O O O O Si O O O O O O O O O Si O O O Si O Si O Si O O O Si O Hf Hf Hf O O O O O O O O O O O O Hf Hf Hf O O Hf Hf Hf O Hf Hf O Hf Hf O O O O O Hf O O O Hf Hf O Hf O O O Hf O Hf O O O O O O O O Hf O O O O O O Hf Hf Hf O Hf O O O O O O O O O O O Sn O Nb O O O O O Nb Sn Sn Sn Sn O O Sn O O", "tags": "1110001011101001010110000001010001111000110010010101001010110110100101012222112221122111111211222121212111221111211122122111122222122121222111221111111111111111111111111", "positions_angstrom": [[8.001, 4.728, 10.971], [9.021, 5.074, 9.756], [5.672, 9.697, 10.165], [1.648, 9.165, 5.565], [3.771, 7.743, 5.187], [7.476, 1.032, 5.828], [3.722, 1.379, 11.608], [8.667, 5.42, 8.241], [8.912, 6.173, 15.1], [7.461, 2.3, 16.377], [6.606, 4.085, 10.43], [5.131, 8.196, 5.974], [8.439, 0.302, 11.885], [7.151, 5.95, 8.121], [3.136, 3.356, 7.13], [5.792, 8.378, 14.463], [9.757, 3.975, 6.219], [5.152, 2.059, 11.251], [4.71, 3.02, 7.102], [3.557, 10.282, 11.429], [1.896, 4.244, 9.384], [0.182, 9.459, 6.181], [2.316, 7.725, 5.883], [6.136, 0.165, 7.85], [9.752, 8.157, 5.844], [8.655, 4.036, 7.407], [6.038, 0.501, 6.29], [8.787, 7.234, 13.876], [9.465, 2.635, 5.413], [2.288, 3.651, 10.855], [4.958, 1.707, 6.164], [1.26, 6.576, 5.464], [10.224, 6.617, 6.028], [4.394, 8.993, 10.826], [3.521, 4.518, 11.499], [5.994, 2.643, 9.995], [2.005, 4.895, 17.615], [5.891, 5.716, 7.132], [1.317, 1.88, 8.432], [0.708, 3.971, 6.936], [6.77, 10.482, 9.301], [4.613, 7.714, 13.592], [0.189, 0.71, 8.59], [9.818, 6.382, 7.6], [10.395, 0.211, 10.122], [0.458, 9.828, 7.757], [9.933, 0.17, 5.465], [7.112, 1.505, 9.766], [9.016, 1.282, 6.181], [2.717, 2.102, 10.59], [6.062, 6.858, 5.958], [1.137, 0.515, 14.38], [9.345, 1.273, 7.802], [4.539, 5.926, 8.024], [3.644, 7.962, 9.795], [2.402, 7.455, 7.493], [7.844, 6.197, 11.688], [9.585, 5.311, 5.29], [7.94, 0.615, 13.376], [1.153, 3.478, 11.966], [4.741, 8.423, 7.545], [8.131, 9.623, 9.509], [9.137, 7.032, 12.288], [5.104, 2.772, 8.646], [9.143, 9.862, 10.763], [5.697, 9.625, 5.468], [1.774, 3.389, 8.001], [8.664, 3.62, 11.932], [5.662, 4.224, 6.532], [4.85, 8.076, 12.045], [3.788, 7.325, 8.3], [9.442, 8.43, 11.503], [5.426, 4.603, 23.12], [8.926, 9.856, 23.138], [7.175, 1.939, 22.023], [8.926, 0.824, 21.746], [3.696, 7.856, 19.767], [10.363, 1.266, 16.434], [7.177, 8.562, 23.507], [5.426, 3.35, 21.535], [8.929, 8.605, 21.553], [2.203, 10.478, 18.933], [10.413, 9.749, 19.254], [7.173, 5.751, 23.553], [7.172, 0.505, 23.559], [3.181, 8.362, 14.082], [6.979, 2.187, 19.897], [10.741, 5.995, 17.844], [5.523, 8.698, 19.412], [7.021, 6.194, 17.929], [10.305, 6.217, 15.882], [5.426, 0.823, 21.738], [2.055, 3.671, 19.425], [8.98, 3.476, 19.378], [5.425, 9.858, 23.135], [1.925, 0.824, 21.739], [1.925, 4.605, 23.125], [7.005, 1.005, 18.189], [5.428, 8.603, 21.552], [7.071, 8.837, 15.84], [8.924, 4.603, 23.124], [10.686, 4.69, 19.487], [3.675, 0.507, 23.556], [6.207, 0.076, 16.365], [7.453, 9.802, 19.217], [8.897, 9.554, 16.71], [3.677, 7.193, 22.032], [10.672, 3.311, 23.498], [10.825, 2.228, 19.948], [7.258, 4.628, 19.228], [5.352, 3.612, 19.396], [1.814, 8.592, 19.407], [10.678, 8.564, 23.509], [8.927, 8.464, 19.454], [7.607, 6.588, 15.99], [3.72, 4.72, 19.638], [8.926, 6.079, 21.74], [10.675, 1.942, 22.027], [5.087, 10.5, 18.857], [10.677, 7.194, 22.033], [3.677, 5.752, 23.553], [5.324, 2.318, 17.791], [1.959, 2.288, 17.827], [10.746, 7.329, 19.925], [3.673, 2.188, 19.826], [3.677, 3.312, 23.491], [1.921, 3.351, 21.541], [10.676, 0.507, 23.56], [3.676, 1.94, 22.022], [8.925, 3.352, 21.538], [6.103, 7.987, 17.55], [10.675, 5.752, 23.553], [1.927, 6.076, 21.739], [8.25, 9.739, 14.29], [1.926, 8.602, 21.551], [10.896, 0.985, 18.417], [1.925, 9.858, 23.134], [7.176, 7.194, 22.032], [7.174, 3.31, 23.492], [3.639, 1.042, 17.908], [7.051, 7.299, 19.88], [8.765, 4.615, 14.537], [5.427, 6.076, 21.734], [3.676, 8.564, 23.505], [10.435, 6.056, 12.336], [8.92, 6.912, 18.174], [6.401, 0.986, 13.588], [8.929, 1.678, 18.469], [5.352, 4.983, 17.513], [3.134, 9.814, 16.664], [9.416, 4.153, 17.399], [2.178, 2.144, 14.692], [0.571, 8.736, 15.285], [2.423, 8.399, 15.834], [3.017, 4.117, 14.873], [3.466, 2.036, 13.113], [3.569, 6.973, 16.245], [5.743, 3.609, 14.411], [0.487, 3.335, 14.684], [9.998, 10.252, 15.224], [3.645, 5.08, 16.539], [9.249, 2.958, 15.785], [10.198, 4.199, 12.998], [5.786, 1.842, 15.298], [9.031, 1.566, 14.166], [1.454, 7.701, 17.619], [4.324, 4.263, 13.262], [3.797, 1.667, 15.827], [4.63, 6.117, 13.771]]}, "run_times": ["melt and quench of 2 cells with the learned potential PET-MAD, 64 runs (169 atoms): 3,264 to 5,570 s each on 4 vCPUs (AMD EPYC, Intel Xeon).", "r²SCAN relaxation, 126 runs (169 atoms): 157 to 1,310 s each on 16 vCPUs (AMD EPYC, Intel Xeon).", "HSE06 single point, 3 runs (169 atoms): 434 to 859 s each on 16 vCPUs (AMD EPYC, Intel Xeon)."]}